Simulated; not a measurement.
{"formula": "HfMoGa6", "space_group": "P4/mmm", "property": "relaxed structure and formation energy", "method": {"name": "r²SCAN", "program": "dft", "known_error": "On alloys and other crystals with few anions or none in our tests, it missed measured formation enthalpies by 0.05 eV per atom and volumes by 1.5% on average. Its competing phases and elements may have used any of our builds. Put on one zero, their energies agreed within 0.13 meV per atom in nine of ten, but about one magnetic run in fifty ended in another state."}, "notes": ["A learned potential took the relaxation's first steps, and DFT finished it. No distortion of lower symmetry was looked for, except any that an order of spins or orbitals brings, so the crystal may be unstable against one.", "The hull is built from a list of measured and predicted phases of these elements, in the same method. Most of those were relaxed by a learned potential and then loosely by DFT, which in a few left the potential's cell as it was.", "In our tests the cohesive energies of 22 transition metals missed by 0.4 eV per atom on average, and a compound carries its elements' errors in proportion.", "The states at the Fermi level are averaged over about 0.1 eV.", "A label such as Ga1 counts that element's sites, in the structure's order.", "The formation energy is relative to hcp Hf, bcc Mo and α-Ga.", "Our list of phases has no other structure of this formula, so none was compared."], "caution": "Some of these results are doubtful; see the notes after them.", "structure": {"cell": {"a": 3.804, "c": 8.734}, "sites": [["Hf", "1a", 0, 0, 0], ["Mo", "1d", 0.5, 0.5, 0.5], ["Ga", "1b", 0, 0, 0.5], ["Ga", "1c", 0.5, 0.5, 0], ["Ga", "4i", 0, 0.5, 0.2559]], "relaxed_in": "r²SCAN", "before_relaxation": {"source": "a calculated one, made by putting other elements into a structure from the Materials Project or the Crystallography Open Database and relaxing it with the learned potential PET-OMat", "space_group": "P4/mmm", "cell": {"a": 3.844, "c": 8.819}, "sites": [["Hf", "1a", 0, 0, 0], ["Mo", "1d", 0.5, 0.5, 0.5], ["Ga", "1b", 0, 0, 0.5], ["Ga", "1c", 0.5, 0.5, 0], ["Ga", "4i", 0, 0.5, 0.2564]]}}, "values": {"formation_energy_eV_per_atom": -0.247, "energy_above_hull_meV_per_atom": 50, "cohesive_energy_eV_per_atom": 3.88, "band_gap_eV": 0.0, "states_at_fermi_level_per_eV_per_atom": 0.35, "unenhanced_sommerfeld_coefficient_mJ_per_K2_per_mol_of_atoms": 0.83, "density_g_per_cm3": 9.1, "volume_Å3_per_atom": 15.79, "magnetic_order": "ferromagnetic", "kind_of_order_is_decided_in_this_method": true, "net_moment_μB_per_formula_unit": 0.29, "dimensions_of_bonding": 3, "is_polar": false, "nearest_neighbours_Å": {"Ga–Ga": 2.69, "Hf–Ga": 2.69, "Mo–Ga": 2.69}, "neighbours": {"Hf": "12 Ga (4 at 2.69 and 8 at 2.93 Å) [cuboctahedron]", "Mo": "12 Ga (4 at 2.69 and 8 at 2.86 Å) [cuboctahedron]", "Ga1": "4 Mo at 2.69 Å and 8 Ga at 2.86 Å [cuboctahedron]", "Ga2": "4 Hf at 2.69 Å and 8 Ga at 2.93 Å [cuboctahedron]", "Ga3": "8 Ga (4 at 2.69, 2 at 2.86 and 2 at 2.93 Å), 2 Mo at 2.86 Å and 2 Hf at 2.93 Å [cuboctahedron]"}, "shortest_distances_of_other_pairs_Å": {"Hf–Hf": 3.8, "Mo–Mo": 3.8}, "lowest_mixture_of_other_formulas": [{"formula": "MoGa4", "space_group": "Im-3m", "share_of_atoms": 0.625, "formation_energy_eV_per_atom": -0.175, "structure_is_by_analogy": true}, {"formula": "HfGa2", "space_group": "I4_1/amd", "share_of_atoms": 0.375, "formation_energy_eV_per_atom": -0.501, "structure_is_from": "the Materials Project"}], "energy_above_that_mixture_meV_per_atom": 50}, "notes_on_the_results": {"notes": ["In a separate calculation of its elastic constants at 0 K, a strain lowered the structure's energy, so it came out mechanically unstable. These values are for it undistorted.", "DFT often gives a metal weak moments that the real one lacks, so this one's may not be real.", "Its bands and formation energy have no values with spin–orbit coupling, since the further runs for that didn't find the crystal's magnetic state again. Those runs have no gap, with the coupling or without it."]}, "run_times": {"relaxation_and_ground_state": ["The learned potential PET-MAD, first guess at the structure, which DFT may not use (8 atoms): 11 s on 4 vCPUs (AMD EPYC).", "r²SCAN single point, 15 runs: from 6 s (8 atoms, 256 k-points, spin-polarised, light settings) to 3.1 min (16 atoms, 128 k-points, spin-polarised, light settings) on 4 vCPUs, summing to 12 min.", "r²SCAN relaxation, 4 runs: from 15 s (8 atoms, 294 k-points, 6 steps) to 2.5 min (16 atoms, 400 k-points, spin-polarised, 5 steps) on 4 vCPUs, summing to 5.7 min.", "r²SCAN single point with band energies (16 atoms, 400 k-points, bands at 87 k-points, spin-polarised): 2.1 min on 4 vCPUs (Intel Xeon 6975P-C).", "r²SCAN single point with density of states, 2 runs (16 atoms, 72 k-points, 576-point k-mesh for the density of states, spin-polarised): 74 s to 2.1 min each on 4 vCPUs (Intel Xeon).", "r²SCAN+SOC single point with density of states (16 atoms, 72 k-points, 576-point k-mesh for the density of states): 55 s on 16 vCPUs (AMD EPYC).", "Together these used 1.8 vCPU-hours."]}}